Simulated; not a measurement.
{"formula": "NiSe2O5", "space_group": "C2/c", "property": "relaxed structure and formation energy", "method": {"name": "r²SCAN+U+rVV10 (U = 2.4 eV on Ni)", "program": "dft", "known_error": "On oxides and halides with a U in our tests, it missed measured formation enthalpies by 0.03 eV per atom and volumes by 2% on average. Its competing phases and elements may have used any of our builds. Put on one zero, their energies agreed within 0.13 meV per atom in nine of ten, but about one magnetic run in fifty ended in another state."}, "notes": ["A learned potential took the relaxation's first steps, and DFT finished it. No distortion of lower symmetry was looked for, except any that an order of spins or orbitals brings, so the crystal may be unstable against one.", "The hull is built from a list of measured and predicted phases of these elements, in the same method. Most of those were relaxed by a learned potential and then loosely by DFT, which in a few left the potential's cell as it was.", "The energies of the metals with a U, and of O₂, F₂ and Cl₂, each have a shift that is fitted to measured formation enthalpies.", "A label such as O1 counts that element's sites, in the structure's order.", "The formation energy is relative to Ni's fitted energy, trigonal Se and O₂'s fitted energy.", "Its gap is called direct or indirect in the zone of the magnetic cell, which is twice as large as the crystal's primitive cell and folds its bands.", "In our tests on oxides of divalent Mn or Ni, the gap in r²SCAN with a U was mostly too narrow, by up to 1.8 eV.", "r²SCAN+U+rVV10 can choose the wrong magnetic order, or give one to a crystal that really has none."], "caution": "Some of these results are doubtful; see the notes after them.", "structure": {"cell": {"a": 12.498, "b": 4.624, "c": 7.831, "beta": 113.49}, "sites": [["Ni", "4a", 0, 0, 0], ["Se", "8f", 0.1447, 0.4667, 0.3386], ["O", "4e", 0, 0.672, 0.25], ["O", "8f", 0.1275, 0.2522, 0.1597], ["O", "8f", 0.1296, 0.2295, 0.4889]], "relaxed_in": "r²SCAN+U+rVV10 (U = 2.4 eV on Ni)", "before_relaxation": {"source": "a calculated one from the Open Quantum Materials Database", "space_group": "C2/c", "cell": {"a": 12.126, "b": 4.762, "c": 7.755, "beta": 112.83}, "sites": [["Ni", "4a", 0, 0, 0], ["Se", "8f", 0.1493, 0.4616, 0.3392], ["O", "4e", 0, 0.6643, 0.25], ["O", "8f", 0.1312, 0.2425, 0.1595], ["O", "8f", 0.1318, 0.2326, 0.496]]}}, "values": {"formation_energy_eV_per_atom": -0.921, "energy_above_hull_meV_per_atom": 63, "band_gap_eV": 2.63, "gap_is_direct": true, "least_direct_gap_eV": 2.63, "density_g_per_cm3": 4.75, "volume_Å3_per_atom": 12.97, "magnetic_order": "antiferromagnetic", "kind_of_order_is_decided_in_this_method": true, "net_moment_μB_per_formula_unit": 0.0, "dimensions_of_bonding": 1, "is_polar": false, "nearest_neighbours_Å": {"Se–O": 1.66, "Ni–O": 1.97}, "neighbours": {"Ni": "6 O (4 at 1.97 and 2 at 2.48 Å) [NiO₆ octahedron, uneven bonds, angles 83 to 97°]", "Se": "3 O (1 at 1.66, 1 at 1.67 and 1 at 1.91 Å, the nearest two 101° apart)", "O1": "2 Se at 1.91 Å (120° apart) and 2 Ni at 2.48 Å", "O2": "1 Se at 1.66 Å and 1 Ni at 1.97 Å (Se–O–Ni 134°)", "O3": "1 Se at 1.67 Å and 1 Ni at 1.97 Å (Se–O–Ni 135°)"}, "shortest_distances_of_other_pairs_Å": {"Ni–Ni": 3.92}, "lowest_mixture_of_other_formulas": [{"formula": "NiSeO3", "space_group": "Pnma", "share_of_atoms": 0.625, "formation_energy_eV_per_atom": -1.074, "structure_is_from": "the Materials Project"}, {"formula": "SeO2", "space_group": "P4_2/mbc", "share_of_atoms": 0.375, "formation_energy_eV_per_atom": -0.788, "structure_is_from": "the Materials Project"}], "energy_above_that_mixture_meV_per_atom": 46}, "notes_on_the_results": {"notes": ["Through its 6 O, Ni shares corners with 2 Ni (Ni–O–Ni 104°) and 8 Se. Through its 3 O, Se shares corners with 4 Ni and 1 Se (Se–O–Se 120°).", "The strongest bonds, judged by their lengths, form chains, and the shortest contact between those is Ni–O at 2.48 Å.", "The crystal lies 63 meV per atom above another structure of this formula, one from Alexandria in space group Pbcn. That structure has a formation energy of −0.984 eV per atom and 12.9 Å³ per atom, and is listed with 32 atoms in its primitive cell. On its own mesh of k-points, that structure's gap is 3.1 eV in r²SCAN+U+rVV10 (a full calculation may find another magnetic order, and a gap that differs by about 1 eV).", "Occupations of the d shells' natural orbitals, out of 1 for each spin, with U = 2.4 eV on Ni: Ni, majority 1.00 × 3, 0.99 × 2 and minority 1.00 × 2, 0.99, 0.18, 0.07.", "The electrons with a U may settle in several states, and this is the lowest that a search found in this cell."]}, "run_times": {"relaxation_and_ground_state": ["The learned potential PET-OMat, first guess at the structure, which DFT may not use (16 atoms): 12 s on 4 vCPUs (AMD EPYC).", "r²SCAN+U+rVV10 single point, 9 runs (16 atoms): from 13 s (45 k-points, light settings) to 42 s (45 k-points, spin-polarised) on 4 vCPUs (Intel Xeon), summing to 3.7 min.", "r²SCAN+U+rVV10 single point, 11 runs (spin-polarised, light settings): from 5 s (32 atoms, 12 k-points) to 19 s (32 atoms, 24 k-points) on 16 vCPUs, summing to 1.9 min.", "r²SCAN+U+rVV10 search for the lowest filling of the orbitals (16 atoms, 15 k-points, spin-polarised, light settings): 1.9 min on 4 vCPUs (Intel Xeon).", "r²SCAN+U+rVV10 search for the lowest filling of the orbitals (32 atoms, 12 k-points, spin-polarised, light settings): 17 s on 16 vCPUs (Intel Xeon).", "r²SCAN+U+rVV10 relaxation, 7 runs: from 6 s (16 atoms, 36 k-points, 3 steps) to 55 s (32 atoms, 120 k-points, spin-polarised, 3 steps) on 16 vCPUs (AMD EPYC), summing to 2.4 min.", "r²SCAN+U+rVV10 single point with band energies, 3 runs (32 atoms, 120 k-points, spin-polarised): from 50 s (bands at 45 k-points) to 1.9 min (bands at 116 k-points) on 16 vCPUs (AMD EPYC), summing to 3.6 min.", "Together these used 2.6 vCPU-hours."]}}